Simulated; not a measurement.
{"formula": "CaV2O6", "space_group": "C2/m", "property": "point defect", "of": {"defect": "V on Ca's site"}, "method": {"name": "DD-RSH-CAM supercell at one k-point, with the atoms held where r²SCAN left them after a search in PBEsol, and corrected for its size", "program": "Our DFT code for the hybrid's energies, with VASP 6.6.1 for the search and the defect's orbitals, our DFT code for the band gap and the permittivities, and pydefect 0.10.1 for the correction", "known_error": "This sort of defect wasn't checked systematically, but donors' levels deeper than 0.1 eV were 0.4 eV from measured ones on average, and anion vacancies' 0.2 eV. Those checks against measurement, and any on this hybrid's levels in the notes, took its energies from VASP, and weren't repeated with our DFT code's, which are used here."}, "notes": ["Charges from +3 to −3 were calculated, in a supercell of 54 atoms whose images lie 9.5 Å apart. There, at one mean-value k-point, away from Γ, VASP relaxed 38 defect structures with PBEsol, and then, with r²SCAN, the best at each charge that the defect held. A relaxation stops, often at its first step in the second functional, once it is predicted to gain under 4 meV more in the first or 8 meV in the second, and that gain is counted. One that runs out of steps may have up to 50 meV left. The size correction (after Kumagai and Oba) uses a static permittivity of 7.4 to 17.5 by axis.", "Where V has a partly filled d or f shell, its levels are less sure, since its structures and spins come from semilocal functionals, and a hybrid too can misplace such a shell.", "Only the nearest neighbours are listed, so longer bonds may be left out.", "The remaining notes are on the crystal's structure and ground state.", "A crystal with this formula and space group has been made, but this one began from another, predicted structure, and needn't have the same arrangement of atoms.", "In our tests on thirteen oxides of pentavalent V, the gap in r²SCAN was from 13% narrower than the measured one to 30% wider, and more often wider."], "caution": "Some of these results are doubtful; see the notes after them.", "values": {"host_band_gap_eV": 6.41, "stable_charges": [3, 2, 1, -1], "further_charges_may_be_stable": true, "transition_levels": [{"charges": "+3/+2", "above_valence_band_eV": 0.87, "below_conduction_band_eV": 5.54}, {"charges": "+2/+1", "above_valence_band_eV": 2.4, "below_conduction_band_eV": 4.01}, {"charges": "+1/-1", "above_valence_band_eV": 4.19, "below_conduction_band_eV": 2.22}]}, "structure": {"cell": {"a": 10.111, "b": 3.636, "c": 7.131, "beta": 103.51}, "sites": [["Ca", "2a", 0, 0, 0], ["V", "4i", 0.2362, 0, 0.6712], ["O", "4i", 0.0901, 0, 0.7282], ["O", "4i", 0.246, 0, 0.3964], ["O", "4i", 0.36, 0, 0.874]], "relaxed_in": "r²SCAN", "starting_structure": "a calculated one from the Alexandria database"}, "ground_state": {"method": "r²SCAN", "program": "our DFT code", "energy_above_hull_meV_per_atom": 0, "magnetic_order": "none"}, "notes_on_the_results": {"notes": ["VASP then ran DD-RSH-CAM on five of the defect's structures and on the perfect cell, with the atoms held. Those are the states that were stable in r²SCAN or might become so, with any other spin that lay lowest in PBEsol but that neither of the two could hold, and the hybrid hasn't tested any other charge. The valence-band top is the perfect cell's highest level, moved by r²SCAN's step from its k-point to the true top, and the gap of 6.4 eV is DD-RSH-CAM's by our DFT code. DD-RSH-CAM's share of exact exchange falls from 100% at short range to 27% at long range, which is the inverse of the crystal's electronic permittivity, and is half way between at 0.4 Å. Where a band edge is made of d levels whose shell isn't full, DD-RSH-CAM's gap can be far too wide: by 1 to 3 eV in the monoxides from MnO to NiO (Liu et al., 2020, J. Phys.: Condens. Matter 32, 015502). In our tests it is 0.7 eV too wide in TiO₂, whose shell is empty, and in LiCoO₂, whose cobalt has no moment, it is 6.5 eV where HSE06 gives 4.2. Our DFT code then ran each of VASP's DD-RSH-CAM supercells again, with its own PAW files, starting from VASP's spins, and sought no other spin. The hybrid's energies and forces, the potentials for its size corrections and the perfect cell's levels are all our DFT code's. VASP's runs give only the shapes and heights of the defect's orbitals, which decide whether a state counts, and the atoms' shares of the spin.", "As the Fermi level rises through the gap, the defect's charge goes from +3 to +2, then +1, then −1. (+3/+2) lies 0.87 eV above the valence-band top and 5.54 eV below the conduction-band bottom. (+2/+1) lies 2.40 eV above the valence-band top and 4.01 eV below the conduction-band bottom. (+1/−1) lies 4.19 eV above the valence-band top and 2.22 eV below the conduction-band bottom. It takes more than one electron at once, but there the charge 0 lies 0.00 eV higher, so near that a negative U isn't shown.", "Counting from the valence-band top, the study from r²SCAN's energies, in HSE06's gap of 4.5 eV, has (+3/+2) at 1.31 eV; (+2/+1) at 2.10 eV; (+1/0) at 3.17 eV; (0/−1) at 3.73 eV. That puts (+3/+2) 3.20 eV, (+2/+1) 2.41 eV, (+1/0) 1.34 eV and (0/−1) 0.77 eV below HSE06's conduction-band bottom. That study's figures are by VASP.", "At a charge of +3, it has 6 O at 1.75 to 2.14 Å, where Ca had 6 O at 2.34 Å. At a charge of +2, with one unpaired electron and 85% of the atoms' spin on one V, it has 6 O at 1.80 to 2.12 Å, where Ca had 6 O at 2.34 Å. At a charge of +1, with two unpaired electrons and 74% of the atoms' spin on one V, it has 6 O at 1.97 to 2.01 Å, where Ca had 6 O at 2.34 Å. At a charge of −1, with four unpaired electrons and 82% of the atoms' spin on three V, it has 6 O at 2.00 to 2.04 Å, where Ca had 6 O at 2.34 Å.", "At a charge of −1, DD-RSH-CAM leaves a force of 4.5 eV/Å, net of any in the perfect cell, on an atom, so that state might gain up to some tenths of an eV by relaxing."]}, "run_times": {"this_property": ["Our DFT code, r²SCAN DFPT permittivity and Born charges with their ground state (9 atoms, 100 k-points, further k-points of its own for the field's response): 11 s on 16 vCPUs (AMD EPYC).", "Our DFT code, RPA@r²SCAN dielectric matrix at one q-point with its ground state (9 atoms, 9 k-points, 1,144 empty bands, 150 eV screening cutoff): 22 s on 16 vCPUs (Intel Xeon).", "Our DFT code, DD-RSH-CAM single point (9 atoms, 50 k-points): 41 s on 16 vCPUs (Intel Xeon).", "Our DFT code, DD-RSH-CAM's screened stand-in single point with band energies (9 atoms, 50 k-points, bands at 4 k-points): 41 s on 16 vCPUs (Intel Xeon).", "Our DFT code, r²SCAN single point (9 atoms, 100 k-points): 7 s on 4 vCPUs (AMD EPYC).", "Our DFT code, HSE06 single point with band energies (9 atoms, 50 k-points, bands at 4 k-points): 43 s on 16 vCPUs (AMD EPYC).", "Our DFT code, r²SCAN single point with band energies (9 atoms, 162 k-points, bands at 4 k-points): 7 s on 4 vCPUs (AMD EPYC).", "Our DFT code, r²SCAN DFPT Γ-point phonons, permittivity and Born charges with their ground state (9 atoms, 100 k-points, further k-points of its own for the field's response): 17 s on 16 vCPUs (AMD EPYC).", "pydefect, finite-size charge corrections, 46 runs: 2 to 4 s each on 4 vCPUs, summing to 1.9 min.", "Our DFT code, DD-RSH-CAM single point of a supercell, 6 runs (54 atoms, 1 k-point): from 1.9 min to 26 min (spin-polarised) on 4 vCPUs (Intel Xeon), summing to 72 min.", "Its runs, timed or not, include those on the perfect crystal, and the semilocal search for the defect's structures."]}}